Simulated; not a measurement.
{"material": "KTaO₃/BiScO₃ on KNbO₃(001)", "family": "junctions of perovskite oxides", "design": {"substrate": "KNbO3", "face": "001", "first": "KTaO3", "second": "BiScO3"}, "junction": "KTaO₃/BiScO₃ on KNbO₃(001)", "structure": "perovskite", "substrate": "KNbO₃", "face": "(001)", "method": {"program": "dft", "version": "0.2.0 for most permittivities and relaxations of superlattices", "settings": "PAW at 520 eV. Each layer is relaxed in r²SCAN as a strained bulk crystal. Its band edges are those of a dielectric-dependent hybrid, which is PBE0 with its share of exact exchange set once to the inverse of the layer's electronic permittivity in r²SCAN. r²SCAN adds the shifts from a finer k-mesh and from spin–orbit coupling. The potentials at the atoms of an r²SCAN superlattice line up the two layers, whose middles are held while the interfaces relax, and the barriers are the mean of its two interfaces'."}, "check_against_measurements": {"summary": "The barrier for holes was compared with five measured junctions (Schafranek et al., 2011; Treske et al., 2015; Baniecki et al., 2017; Kim et al., 2019; Hoffmann et al., 2026), which are too few for a verdict. Two of the five are photoemission values that their authors think 0.3 and 0.4 eV too small, and two more junctions were left out since laboratories disagree. Its mean error was 0.58 eV in a value, more than the measured values' mean size of 0.34 eV, and 0.43 eV in a change between two junctions, which beats predicting no change (0.73 eV) only through one of the five. Two barriers calculated as 1.1 eV were measured as 0.16 and 0.30 eV, and one calculated as −0.54 eV as 0.15 eV. HSE06, which hadn't been chosen beforehand, did better on the same five, with 0.37 eV in a value and 0.16 eV in a change. The barrier for electrons did worse than predicting no change, with a mean error of 1.2 eV on six junctions, whose values were derived from valence offsets and gaps, or from tunnelling fits that their authors call underestimates (Kim et al., 2017 and 2019; Cho et al., 2021). Alloys and the gaps are unchecked.", "properties": {"barrier for holes": {"bar": "missed, with too few cases, an error in a change of 0.43 eV, against a bar of 0.35 and 0.73 for predicting no change, and an error in a value of 0.58 eV, against a bar of 0.17", "least_change_taken_as_resolved": "0.75 eV"}}, "failed": {"barrier for electrons": "an error in a change of 0.83 eV, against a bar of 0.13 and 0.27 for predicting no change"}}, "warnings": "An alloy is one small ordered cell, the interfaces are undoped, and the atoms don't vibrate. Whether a layer could be grown, or would relax its strain, separate or take another structure, is untested. Each bulk layer keeps a centre of inversion, so a ferroelectric is calculated unpolarised. The superlattice's free planes can polarise. In five junctions with a titanate, barring their moves in the plane changed the r²SCAN line-up by up to 0.05 eV. Relaxed in the DFT code's r²SCAN, eleven alloys' lattice constants lay from 0.1% below to 0.8% above the interpolated ones, so an alloy's strains can be out by that much. Two B cations in equal amounts are in rock-salt order, whose gap may be far from a random alloy's. The layers share an AO plane at one interface and a BO₂ plane at the other, and the barriers are the mean of the two. Those planes leave no charge even where the cations' valences differ, so any electron gas is left out.", "definitions": "The barrier for electrons is the second layer's conduction edge less the first's, and that for holes is the first's valence edge less the second's. Of the four methods, the last is the result, and the only one that the check against measurements speaks of. The substrate only sets the lattice in the plane. Strain is positive under tension, against a lattice that in an alloy is interpolated linearly between calculated ones.", "barriers_from_the_first_layer_into_the_second_eV": {"r²SCAN": {"electrons": 1.099, "holes": -0.441}, "HSE06": {"electrons": 1.041, "holes": -0.699}, "dielectric-dependent hybrid": {"electrons": 0.916, "holes": -0.806}, "that hybrid with spin–orbit coupling": {"electrons": 0.54, "holes": -0.778}}, "calculated_alignment": "staggered (type II)", "layers": [{"material": "KTaO₃", "is_an_ordered_model_of_an_alloy": false, "strains_along_the_cell_vectors_in_the_plane_percent": [0.16, 0.16], "principal_strains_in_the_plane_percent": [0.16, 0.16], "strain_along_the_growth_percent": -0.05, "mean_bonds_A": {"Ta–O": 1.997}, "mean_B_O_B_angles_degrees": {"in the plane": 180.0, "across the plane": 180.0}, "electronic_permittivity_r2scan": 4.91, "share_of_exact_exchange": 0.203, "orbitals_of_the_edges_r2scan": {"valence": {"O 2p": 1.0}, "conduction": {"Ta 5d": 1.0}}, "gap_eV": {"r²SCAN": 2.615, "HSE06": 3.567, "dielectric-dependent hybrid": 3.901, "that hybrid with spin–orbit coupling": 3.755}, "structure_before_relaxing_A": {"symbols": ["O", "O", "O", "O", "O", "O", "O", "O", "O", "O", "O", "O", "Ta", "Ta", "Ta", "Ta", "K", "K", "K", "K"], "cell": [[5.652, 0.0, 0.0], [0.0, 5.652, 0.0], [0.0, 0.0, 7.972373]], "positions": [[1.2717, 1.5543, -0.19932], [4.0977, 1.2717, 0.19932], [1.5543, 4.3803, -0.19932], [4.3803, 4.0977, 0.19932], [0.282586, 0.0, 1.993093], [2.543414, 2.826, 1.993093], [1.2717, 1.5543, 4.185506], [4.0977, 1.2717, 3.786867], [1.5543, 4.3803, 4.185506], [4.3803, 4.0977, 3.786867], [-0.282586, 0.0, 5.97928], [3.108586, 2.826, 5.97928], [0.0, 0.0, 0.0], [2.826, 2.826, 0.0], [0.0, 0.0, 3.986187], [2.826, 2.826, 3.986187], [2.826, 0.0, 1.993093], [0.0, 2.826, 1.993093], [2.826, 0.0, 5.97928], [0.0, 2.826, 5.97928]]}, "structure_after_relaxing_A": {"symbols": ["O", "O", "O", "O", "O", "O", "O", "O", "O", "O", "O", "O", "Ta", "Ta", "Ta", "Ta", "K", "K", "K", "K"], "cell": [[5.652, 0.0, 0.0], [0.0, 5.652, 0.0], [0.0, 0.0, 7.975769]], "positions": [[1.413001, 1.413006, 7.975738], [4.239001, 1.412994, 3.1e-05], [1.412999, 4.239006, 7.975738], [4.238999, 4.238994, 3.1e-05], [3.1e-05, -2.7e-05, 1.993942], [2.825969, 2.825973, 1.993942], [1.413001, 1.413006, 3.987915], [4.239001, 1.412994, 3.987854], [1.412999, 4.239006, 3.987915], [4.238999, 4.238994, 3.987854], [5.651969, 2.7e-05, 5.981826], [2.826031, 2.826027, 5.981826], [0.0, -0.0, 0.0], [2.826, 2.826, 0.0], [0.0, -0.0, 3.987884], [2.826, 2.826, 3.987884], [2.826033, -1.8e-05, 1.993942], [-3.3e-05, 2.825982, 1.993942], [2.825967, 1.8e-05, 5.981826], [3.3e-05, 2.826018, 5.981826]]}}, {"material": "BiScO₃", "is_an_ordered_model_of_an_alloy": false, "strains_along_the_cell_vectors_in_the_plane_percent": [-0.79, -0.79], "principal_strains_in_the_plane_percent": [-0.79, -0.79], "strain_along_the_growth_percent": 0.53, "mean_bonds_A": {"Sc–O": 2.113}, "mean_B_O_B_angles_degrees": {"in the plane": 143.4, "across the plane": 143.7}, "electronic_permittivity_r2scan": 6.05, "share_of_exact_exchange": 0.165, "orbitals_of_the_edges_r2scan": {"valence": {"O 2p": 0.785, "Sc 4s": 0.006, "Sc 3d": 0.022, "Bi 6s": 0.16, "Bi 6p": 0.022}, "conduction": {"O 2s": 0.133, "O 2p": 0.115, "Sc 3s": 0.006, "Sc 4s": 0.013, "Sc 3d": 0.215, "Bi 6p": 0.518}}, "gap_eV": {"r²SCAN": 3.272, "HSE06": 3.909, "dielectric-dependent hybrid": 4.011, "that hybrid with spin–orbit coupling": 3.518}, "structure_before_relaxing_A": {"symbols": ["O", "O", "O", "O", "O", "O", "O", "O", "O", "O", "O", "O", "Sc", "Sc", "Sc", "Sc", "Bi", "Bi", "Bi", "Bi"], "cell": [[5.652, 0.0, 0.0], [0.0, 5.652, 0.0], [0.0, 0.0, 8.095428]], "positions": [[1.2717, 1.5543, -0.20238], [4.0977, 1.2717, 0.20238], [1.5543, 4.3803, -0.20238], [4.3803, 4.0977, 0.20238], [0.282608, 0.0, 2.023857], [2.543392, 2.826, 2.023857], [1.2717, 1.5543, 4.250094], [4.0977, 1.2717, 3.845334], [1.5543, 4.3803, 4.250094], [4.3803, 4.0977, 3.845334], [-0.282608, 0.0, 6.071571], [3.108608, 2.826, 6.071571], [0.0, 0.0, 0.0], [2.826, 2.826, 0.0], [0.0, 0.0, 4.047714], [2.826, 2.826, 4.047714], [2.826, 0.0, 2.023857], [0.0, 2.826, 2.023857], [2.826, 0.0, 6.071571], [0.0, 2.826, 6.071571]]}, "structure_after_relaxing_A": {"symbols": ["O", "O", "O", "O", "O", "O", "O", "O", "O", "O", "O", "O", "Sc", "Sc", "Sc", "Sc", "Bi", "Bi", "Bi", "Bi"], "cell": [[5.652, 0.0, 0.0], [0.0, 5.652, 0.0], [0.0, 0.0, 8.100081]], "positions": [[1.06234, 1.742966, 7.647841], [3.88834, 1.083034, 0.452239], [1.76366, 4.568966, 7.647841], [4.58966, 3.909034, 0.452239], [0.641438, 0.169965, 2.02502], [2.184562, 2.995965, 2.02502], [1.06234, 1.742966, 4.502279], [3.88834, 1.083034, 3.597801], [1.76366, 4.568966, 4.502279], [4.58966, 3.909034, 3.597801], [5.010562, -0.169965, 6.07506], [3.467438, 2.656035, 6.07506], [0.0, 0.0, 0.0], [2.826, 2.826, 0.0], [-0.0, 0.0, 4.05004], [2.826, 2.826, 4.05004], [2.873962, -0.202328, 2.02502], [-0.047962, 2.623672, 2.02502], [2.778038, 0.202328, 6.07506], [0.047962, 3.028328, 6.07506]]}}], "superlattice": {"thicknesses_A": {"BiScO₃": 22.3, "KTaO₃": 25.9}, "atoms_held": [1, 3, 6, 8, 11, 14, 17, 20, 23, 26, 29, 31, 34, 36, 39, 42, 45, 48, 51, 53, 56, 59, 63, 66, 70, 73, 76, 79, 82, 85, 89, 92, 95, 98, 102, 105, 108, 111, 115, 118], "structure_before_relaxing_A": {"symbols": ["O", "O", "O", "O", "O", "O", "O", "O", "O", "O", "O", "O", "O", "O", "O", "O", "O", "O", "O", "O", "O", "O", "O", "O", "O", "O", "O", "O", "O", "O", "O", "O", "O", "Sc", "Sc", "Sc", "Sc", "Sc", "Sc", "Sc", "Sc", "Sc", "Sc", "Sc", "Bi", "Bi", "Bi", "Bi", "Bi", "Bi", "Bi", "Bi", "Bi", "Bi", "Bi", "O", "O", "O", "O", "O", "O", "O", "O", "O", "O", "O", "O", "O", "O", "O", "O", "O", "O", "O", "O", "O", "O", "O", "O", "O", "O", "O", "O", "O", "O", "O", "O", "O", "O", "O", "O", "O", "O", "O", "Ta", "Ta", "Ta", "Ta", "Ta", "Ta", "Ta", "Ta", "Ta", "Ta", "Ta", "Ta", "Ta", "K", "K", "K", "K", "K", "K", "K", "K", "K", "K", "K", "K", "K"], "cell": [[5.652, 0.0, 0.0], [0.0, 5.652, 0.0], [0.0, 0.0, 48.196472]], "positions": [[1.06234, 1.742966, 47.744232], [1.06234, 1.742966, 7.647841], [1.06234, 1.742966, 15.747922], [3.88834, 1.083034, 8.55232], [3.88834, 1.083034, 16.652401], [1.76366, 4.568966, 47.744232], [1.76366, 4.568966, 7.647841], [1.76366, 4.568966, 15.747922], [4.58966, 3.909034, 8.55232], [4.58966, 3.909034, 16.652401], [0.641438, 0.169965, 2.02502], [0.641438, 0.169965, 10.125101], [0.641438, 0.169965, 18.225182], [2.184562, 2.995965, 2.02502], [2.184562, 2.995965, 10.125101], [2.184562, 2.995965, 18.225182], [1.06234, 1.742966, 4.502279], [1.06234, 1.742966, 12.60236], [1.06234, 1.742966, 20.702441], [3.88834, 1.083034, 3.597801], [3.88834, 1.083034, 11.697882], [3.88834, 1.083034, 19.797963], [1.76366, 4.568966, 4.502279], [1.76366, 4.568966, 12.60236], [1.76366, 4.568966, 20.702441], [4.58966, 3.909034, 3.597801], [4.58966, 3.909034, 11.697882], [4.58966, 3.909034, 19.797963], [5.010562, 5.482035, 6.07506], [5.010562, 5.482035, 14.175141], [3.467438, 2.656035, 6.07506], [3.467438, 2.656035, 14.175141], [3.467438, 2.656035, 22.275222], [-0.0, -0.0, 0.0], [-0.0, -0.0, 8.100081], [-0.0, -0.0, 16.200162], [2.826, 2.826, 8.100081], [2.826, 2.826, 16.200162], [-0.0, -0.0, 4.05004], [-0.0, -0.0, 12.150121], [-0.0, -0.0, 20.250202], [2.826, 2.826, 4.05004], [2.826, 2.826, 12.150121], [2.826, 2.826, 20.250202], [2.873962, 5.449672, 2.02502], [2.873962, 5.449672, 10.125101], [2.873962, 5.449672, 18.225182], [5.604038, 2.623672, 2.02502], [5.604038, 2.623672, 10.125101], [5.604038, 2.623672, 18.225182], [2.778038, 0.202328, 6.07506], [2.778038, 0.202328, 14.175141], [0.047962, 3.028328, 6.07506], [0.047962, 3.028328, 14.175141], [0.047962, 3.028328, 22.275222], [1.413001, 1.413006, 24.269134], [1.413001, 1.413006, 32.244903], [1.413001, 1.413006, 40.220672], [4.239001, 1.412994, 24.269196], [4.239001, 1.412994, 32.244965], [4.239001, 1.412994, 40.220734], [4.239001, 1.412994, 3.1e-05], [1.412999, 4.239006, 24.269134], [1.412999, 4.239006, 32.244903], [1.412999, 4.239006, 40.220672], [4.238999, 4.238994, 24.269196], [4.238999, 4.238994, 32.244965], [4.238999, 4.238994, 40.220734], [4.238999, 4.238994, 3.1e-05], [3.1e-05, 5.651973, 26.263107], [3.1e-05, 5.651973, 34.238876], [3.1e-05, 5.651973, 42.214645], [2.825969, 2.825973, 26.263107], [2.825969, 2.825973, 34.238876], [2.825969, 2.825973, 42.214645], [1.413001, 1.413006, 28.25708], [1.413001, 1.413006, 36.232849], [1.413001, 1.413006, 44.208618], [4.239001, 1.412994, 28.257019], [4.239001, 1.412994, 36.232788], [4.239001, 1.412994, 44.208557], [1.412999, 4.239006, 28.25708], [1.412999, 4.239006, 36.232849], [1.412999, 4.239006, 44.208618], [4.238999, 4.238994, 28.257019], [4.238999, 4.238994, 36.232788], [4.238999, 4.238994, 44.208557], [5.651969, 2.7e-05, 22.275222], [5.651969, 2.7e-05, 30.250991], [5.651969, 2.7e-05, 38.22676], [5.651969, 2.7e-05, 46.202529], [2.826031, 2.826027, 30.250991], [2.826031, 2.826027, 38.22676], [2.826031, 2.826027, 46.202529], [-0.0, -0.0, 24.269165], [-0.0, -0.0, 32.244934], [-0.0, -0.0, 40.220703], [2.826, 2.826, 24.269165], [2.826, 2.826, 32.244934], [2.826, 2.826, 40.220703], [2.826, 2.826, 0.0], [-0.0, -0.0, 28.257049], [-0.0, -0.0, 36.232818], [-0.0, -0.0, 44.208587], [2.826, 2.826, 28.257049], [2.826, 2.826, 36.232818], [2.826, 2.826, 44.208587], [2.826033, 5.651982, 26.263107], [2.826033, 5.651982, 34.238876], [2.826033, 5.651982, 42.214645], [5.651967, 2.825982, 26.263107], [5.651967, 2.825982, 34.238876], [5.651967, 2.825982, 42.214645], [2.825967, 1.8e-05, 22.275222], [2.825967, 1.8e-05, 30.250991], [2.825967, 1.8e-05, 38.22676], [2.825967, 1.8e-05, 46.202529], [3.3e-05, 2.826018, 30.250991], [3.3e-05, 2.826018, 38.22676], [3.3e-05, 2.826018, 46.202529]]}, "structure_after_relaxing_A": {"symbols": ["O", "O", "O", "O", "O", "O", "O", "O", "O", "O", "O", "O", "O", "O", "O", "O", "O", "O", "O", "O", "O", "O", "O", "O", "O", "O", "O", "O", "O", "O", "O", "O", "O", "Sc", "Sc", "Sc", "Sc", "Sc", "Sc", "Sc", "Sc", "Sc", "Sc", "Sc", "Bi", "Bi", "Bi", "Bi", "Bi", "Bi", "Bi", "Bi", "Bi", "Bi", "Bi", "O", "O", "O", "O", "O", "O", "O", "O", "O", "O", "O", "O", "O", "O", "O", "O", "O", "O", "O", "O", "O", "O", "O", "O", "O", "O", "O", "O", "O", "O", "O", "O", "O", "O", "O", "O", "O", "O", "O", "Ta", "Ta", "Ta", "Ta", "Ta", "Ta", "Ta", "Ta", "Ta", "Ta", "Ta", "Ta", "Ta", "K", "K", "K", "K", "K", "K", "K", "K", "K", "K", "K", "K", "K"], "cell": [[5.652, 0.0, 0.0], [0.0, 5.652, 0.0], [0.0, 0.0, 48.196472]], "positions": [[1.262977, 1.668328, 48.137547], [1.06234, 1.742966, 7.647841], [1.037338, 1.762504, 15.756093], [3.88834, 1.083034, 8.55232], [3.853953, 1.058431, 16.605223], [1.765268, 4.4914, 48.172896], [1.76366, 4.568966, 7.647841], [1.755814, 4.577044, 15.756156], [4.58966, 3.909034, 8.55232], [4.533703, 3.960352, 16.662007], [0.551967, 0.136073, 2.077756], [0.641438, 0.169965, 10.125101], [0.62762, 0.227301, 18.180673], [2.381021, 3.040827, 2.05249], [2.184562, 2.995965, 10.125101], [2.25936, 2.934804, 18.185547], [1.121627, 1.734429, 4.531232], [1.06234, 1.742966, 12.60236], [1.006307, 1.764785, 20.377639], [4.059823, 1.217593, 3.53007], [3.88834, 1.083034, 11.697882], [3.91885, 1.052691, 19.734527], [1.84261, 4.620677, 4.429091], [1.76366, 4.568966, 12.60236], [1.556132, 4.361629, 20.556194], [4.619961, 3.906257, 3.691604], [4.58966, 3.909034, 11.697882], [4.580935, 3.861419, 20.032578], [5.011191, 5.493461, 6.092573], [5.010562, 5.482035, 14.175141], [3.481946, 2.646753, 6.101845], [3.467438, 2.656035, 14.175141], [2.709027, 2.755492, 22.343895], [0.019924, -0.043447, 0.008833], [0.0, 0.0, 8.100081], [-0.018038, -0.01287, 16.173804], [2.826, 2.826, 8.100081], [2.855844, 2.837402, 16.181287], [-0.011963, -0.00148, 4.072589], [0.0, 0.0, 12.150121], [0.002889, -0.006524, 20.229188], [2.860109, 2.816761, 4.081254], [2.826, 2.826, 12.150121], [2.883926, 2.758837, 20.185681], [2.711755, 5.323809, 1.996764], [2.873962, 5.449672, 10.125101], [2.89564, 5.450012, 18.138293], [5.452903, 2.540281, 2.074444], [5.604038, 2.623672, 10.125101], [5.734926, 2.543592, 18.289838], [2.767349, 0.20209, 6.097731], [2.778038, 0.202328, 14.175141], [0.03968, 3.018358, 6.060984], [0.047962, 3.028328, 14.175141], [0.439518, 3.139008, 21.980242], [1.379442, 1.414667, 24.300756], [1.413001, 1.413006, 32.244903], [1.416738, 1.420166, 40.209595], [4.213915, 1.415854, 24.333412], [4.239001, 1.412994, 32.244965], [4.237018, 1.420317, 40.221121], [4.046681, 1.326961, 0.422311], [1.370225, 4.223939, 24.232336], [1.412999, 4.239006, 32.244903], [1.417939, 4.239519, 40.210522], [4.202098, 4.242793, 24.323438], [4.238999, 4.238994, 32.244965], [4.23592, 4.239307, 40.221303], [4.416033, 3.994582, 0.43982], [-0.001677, 5.632385, 26.291456], [3.1e-05, 5.651973, 34.238876], [0.020942, 5.654802, 42.195076], [2.781515, 2.831881, 26.289379], [2.825969, 2.825973, 34.238876], [2.807968, 2.827263, 42.212294], [1.410443, 1.408505, 28.279495], [1.413001, 1.413006, 36.232849], [1.424556, 1.422122, 44.236965], [4.235576, 1.411902, 28.262183], [4.239001, 1.412994, 36.232788], [4.24164, 1.426801, 44.167641], [1.411877, 4.236251, 28.285465], [1.412999, 4.239006, 36.232849], [1.425019, 4.233818, 44.23069], [4.233928, 4.232633, 28.273791], [4.238999, 4.238994, 36.232788], [4.234419, 4.239147, 44.15767], [5.539866, -0.052732, 22.343907], [5.644523, -0.000329, 30.260677], [5.651969, 2.7e-05, 38.22676], [5.561171, -0.017796, 46.149043], [2.825247, 2.821662, 30.261007], [2.826031, 2.826027, 38.22676], [2.953837, 2.832213, 46.237878], [0.048167, 0.058248, 24.280388], [0.0, 0.0, 32.244934], [0.007216, 0.001353, 40.235746], [2.916923, 2.854123, 24.317707], [2.826, 2.826, 32.244934], [2.830455, 2.827372, 40.194432], [2.758964, 2.795954, -0.041742], [-0.022011, 0.022284, 28.266684], [0.0, 0.0, 36.232818], [0.008939, 0.033353, 44.24405], [2.802263, 2.849205, 28.282206], [2.826, 2.826, 36.232818], [2.847789, 2.860036, 44.152213], [2.821729, 5.663388, 26.298166], [2.826033, 5.651982, 34.238876], [2.831096, 5.66413, 42.200889], [5.665315, 2.847953, 26.292678], [5.651967, 2.825982, 34.238876], [5.661609, 2.836257, 42.201406], [2.888563, 0.060887, 22.294779], [2.818388, 0.005706, 30.26282], [2.825967, 1.8e-05, 38.22676], [2.833793, 0.03817, 46.146947], [-0.008669, 2.831004, 30.262471], [3.3e-05, 2.826018, 38.22676], [-0.001554, 2.854449, 46.164153]]}}, "run_times": ["r²SCAN relaxation of a strained layer in the DFT code, 4 runs (20 atoms): 18 to 53 s each on 16 vCPUs (AMD EPYC).", "r²SCAN bands and permittivity of a strained layer in the DFT code, 2 runs (20 atoms): 48 to 170 s each on 16 vCPUs (AMD EPYC, Intel Xeon).", "r²SCAN, HSE06, dielectric-dependent hybrid and spin–orbit levels of a strained layer in the DFT code, 2 runs (20 atoms): 62 to 126 s each on 16 vCPUs (AMD EPYC).", "r²SCAN relaxation of the superlattice (120 atoms): 568 s on 16 vCPUs (Intel Xeon)."]}